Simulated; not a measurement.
{"formula": "Ba2CoPdO6", "space_group": "C2/m", "property": "electric field gradients and quadrupole couplings", "method": {"name": "r²SCAN+U (U = 2.3 eV on Co)", "program": "dft", "known_error": "In our tests on 74 crystals, none a known magnet or with a U, 83 quadrupole couplings lay typically 10% from the measured ones, but small ones can be far off, and in four salts with nearly degenerate d orbitals Fe's Mössbauer splittings were mostly 1.6 to 3 times too large."}, "notes": ["The gradients are for atoms at rest. Vzz is the tensor's principal value of largest size. A coupling is the size of eQVzz/h, for the isotope's tabulated quadrupole moment Q (Stone, IAEA, INDC(NDS)-0833, 2021). A site's number counts its element's sites in the structure's order.", "The gradients are those of the magnetic state, whose order, uneven filling of the orbitals or slight distortion can give a site a gradient or an asymmetry that the structure's symmetry forbids. Where it makes a site's atoms differ, the largest is given. An NQR line leaves out the hyperfine field of that order, which would split it.", "The remaining notes are on the crystal's structure and ground state.", "r²SCAN+U can choose the wrong magnetic order, or give one to a crystal that really has none.", "With a U, an order of the d orbitals can distort a crystal far more than it really does."], "caution": "The crystal's structure or ground state is in some doubt; see the notes after the results.", "values": {"sites": {"Ba1": {"Vzz_1e21_V_per_m2": 6.15, "asymmetry": 0.27, "isotope": "137Ba", "quadrupole_coupling_size_MHz": 35.1, "highest_NQR_line_MHz": 17.8}, "Ba2": {"Vzz_1e21_V_per_m2": 5.64, "asymmetry": 0.06, "isotope": "137Ba", "quadrupole_coupling_size_MHz": 32.2, "highest_NQR_line_MHz": 16.1}, "Co1": {"Vzz_1e21_V_per_m2": 11.6, "asymmetry": 0.09, "Vzz_axis": "towards a neighbouring O", "isotope": "59Co", "quadrupole_coupling_size_MHz": 117, "highest_NQR_line_MHz": 25.1}, "Co2": {"Vzz_1e21_V_per_m2": -13.1, "asymmetry": 0.04, "Vzz_axis": "at 83° to its shortest bond (to O)", "isotope": "59Co", "quadrupole_coupling_size_MHz": 133, "highest_NQR_line_MHz": 28.5}, "Pd": {"Vzz_1e21_V_per_m2": null}, "O1": {"Vzz_1e21_V_per_m2": 11.8, "asymmetry": 0.06, "isotope": "17O", "quadrupole_coupling_size_MHz": 7.3, "highest_NQR_line_MHz": 2.19}, "O2": {"Vzz_1e21_V_per_m2": -10.5, "asymmetry": 0.57, "isotope": "17O", "quadrupole_coupling_size_MHz": 6.51, "highest_NQR_line_MHz": 1.85}, "O3": {"Vzz_1e21_V_per_m2": 13.7, "asymmetry": 0.35, "isotope": "17O", "quadrupole_coupling_size_MHz": 8.49, "highest_NQR_line_MHz": 2.49}, "O4": {"Vzz_1e21_V_per_m2": -11.8, "asymmetry": 0.34, "isotope": "17O", "quadrupole_coupling_size_MHz": 7.29, "highest_NQR_line_MHz": 2.14}}}, "structure": {"cell": {"a": 9.797, "b": 5.773, "c": 10.165, "beta": 110.43}, "sites": [["Ba", "4i", 0.1218, 0, 0.3747], ["Ba", "4i", 0.2924, 0, 0.8715], ["Co", "2a", 0, 0, 0], ["Co", "2d", 0, 0.5, 0.5], ["Pd", "4i", 0.408, 0, 0.233], ["O", "4i", 0.1971, 0, 0.1127], ["O", "4i", 0.3943, 0, 0.6193], ["O", "8j", 0.0415, 0.2505, 0.8759], ["O", "8j", 0.1199, 0.2783, 0.6264]], "relaxed_in": "r²SCAN+U (U = 2.3 eV on Co)", "starting_structure": "a calculated one from the Alexandria database"}, "ground_state": {"method": "r²SCAN+U", "program": "dft", "energy_above_hull_meV_per_atom": 50, "magnetic_order": "ferrimagnetic", "kind_of_order_is_decided_in_this_method": false}, "notes_on_the_results": {"notes": ["In 10²¹ V/m², Vzz comes out as +3.61 (asymmetry 0.33) at Pd. That isn't given as a value, since it's what is left of large parts that cancel, on which our codes have disagreed.", "By Löwdin's projections, Co1's d orbitals hold 6.91 electrons, and dxy + dx²−y² − (dxz + dyz)/2 − dz² is +0.60, with z along the axis of Vzz; Co2's d orbitals hold 7.12 electrons, and dxy + dx²−y² − (dxz + dyz)/2 − dz² is −0.46, with z along the axis of Vzz. These counts move charge from anions to cations, so they compare only between sites with like neighbours, and to about 0.03 electron. A positive imbalance makes Vzz more positive, but uneven p orbitals, which aren't counted, often outweigh it.", "At Ba1, Ba2, O1, O2, O3 and O4, a coarser mesh of k-points may change the gradient by up to a quarter, or by 0.04 × 10²¹ V/m² where it is small.", "The remaining notes are on the crystal's structure and ground state.", "The crystal's relaxation began in space group R-3m with 20 atoms in the primitive cell, and didn't keep that symmetry.", "The magnetic order is undecided, since the lowest states are too close to rank with confidence.", "The electrons with a U may settle in several states, and this is the lowest that a search found in this cell.", "The crystal comes out as a metal with its U, which suits insulators: a U favours moments, and an order of charges or orbitals that would open a gap can be missed."]}, "run_times": {"this_property": ["r²SCAN+U single point with electric field gradients, 2 runs (20 atoms, spin-polarised): 73 s (375 k-points) and 2.0 min (726 k-points) on 16 vCPUs (AMD EPYC).", "r²SCAN+U single point (20 atoms, 400 k-points, spin-polarised): 97 s on 16 vCPUs (AMD EPYC).", "Together these used 77 vCPU-minutes."]}}